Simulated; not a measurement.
{"material": "amorphous Si₇₉Zr₁₆Al₅ oxynitride with 46% N", "nominal_atomic_percent": {"Al": 1.92, "N": 28.35, "O": 33.28, "Si": 30.32, "Zr": 6.14}, "how_its_cells_were_made": "The learned potential PET-MAD-S 1.6 cooled 6 melts of about 99 atoms (starting temperature 3900 to 4200 K) at 85 to 92 K/ps, with its pressure corrected to DFT's, to 45% of their starting temperature, and then to 300 K in a few ps. VASP, in r²SCAN+rVV10 without spin, then relaxed each glass's atoms and volume at 0 K. Springs kept the hot anions from pairing. So fast a quench leaves more disorder than a real glass has, and the composition may really crystallise or unmix.", "cell": "Number 3 of 6. One cell's values scatter about the glass's.", "atoms_in_the_cell": {"Al": 2, "N": 28, "O": 33, "Si": 30, "Zr": 6}, "structure": {"method": "A learned potential's quench, last relaxed in r²SCAN+rVV10 by our DFT code.", "cubic_cell_side_angstrom": 10.797, "positions_angstrom": {"Al": [[6.92, 7.83, 5.31], [2.13, 6.15, 0.23]], "N": [[5.23, 3.2, 0.79], [6.82, 6.85, 1.53], [1.89, 7.58, 6.95], [4.55, 8.46, 2.16], [9.67, 0.75, 4.73], [3.0, 4.52, 10.69], [7.59, 4.15, 7.38], [9.19, 2.23, 7.12], [5.22, 2.68, 3.57], [7.51, 2.55, 4.83], [2.54, 8.51, 4.37], [2.58, 9.97, 1.88], [2.03, 7.03, 1.96], [3.24, 1.39, 10.18], [9.33, 6.53, 2.76], [3.53, 5.16, 7.65], [5.67, 5.67, 9.78], [2.34, 0.63, 4.23], [6.9, 9.57, 0.67], [6.54, 8.91, 8.94], [3.84, 2.26, 6.35], [2.79, 3.43, 4.46], [10.13, 4.26, 9.07], [0.4, 1.2, 2.35], [4.97, 3.27, 8.83], [7.17, 4.48, 2.79], [4.37, 9.73, 10.31], [0.32, 9.54, 3.56]], "O": [[4.84, 0.54, 1.55], [10.7, 3.17, 0.56], [0.32, 6.78, 4.7], [8.6, 7.38, 5.27], [2.77, 5.99, 4.86], [0.81, 4.06, 2.72], [7.03, 0.73, 2.84], [0.35, 5.78, 0.17], [4.34, 7.67, 7.91], [9.16, 4.76, 4.74], [4.41, 5.0, 2.6], [6.43, 1.72, 7.3], [5.58, 0.62, 5.18], [8.66, 4.97, 0.65], [6.04, 9.13, 6.18], [9.25, 2.92, 2.8], [8.68, 6.92, 9.54], [5.34, 4.36, 5.78], [6.13, 0.84, 9.75], [10.56, 8.46, 0.36], [2.11, 2.94, 8.3], [7.02, 8.97, 3.27], [1.21, 10.07, 6.21], [2.77, 2.05, 1.76], [10.69, 8.87, 8.2], [5.88, 7.0, 4.17], [0.94, 2.12, 6.08], [9.09, 10.22, 2.21], [4.39, 0.09, 7.81], [7.82, 2.71, 9.46], [2.16, 6.97, 9.44], [6.65, 6.98, 7.03], [2.16, 10.0, 8.65]], "Si": [[2.91, 8.38, 2.68], [2.05, 0.71, 2.5], [4.41, 3.39, 4.93], [1.32, 9.14, 7.53], [10.15, 0.11, 3.28], [6.1, 10.03, 10.09], [9.52, 6.36, 4.46], [6.36, 1.52, 4.04], [6.35, 2.22, 9.0], [8.86, 3.48, 8.38], [5.02, 0.98, 6.64], [5.81, 8.35, 7.56], [1.85, 7.21, 5.28], [8.28, 3.71, 3.83], [8.01, 5.75, 1.95], [4.15, 1.81, 0.83], [10.03, 4.59, 10.69], [4.19, 9.86, 1.21], [4.73, 4.35, 10.31], [1.59, 9.91, 4.64], [7.47, 10.1, 2.15], [2.32, 2.03, 5.23], [3.48, 10.74, 9.25], [6.01, 7.73, 2.75], [10.73, 2.82, 2.21], [10.22, 1.58, 5.97], [7.66, 2.73, 6.47], [2.99, 6.73, 8.0], [3.53, 3.49, 7.76], [5.58, 3.89, 2.39]], "Zr": [[1.79, 2.94, 10.21], [6.91, 7.3, 10.32], [10.78, 7.95, 2.21], [2.5, 5.03, 3.18], [5.8, 5.28, 7.6], [10.51, 7.42, 9.52]]}}, "density": {"method": "The volume that VASP's r²SCAN+rVV10 gave after the learned potential's quench.", "known_error": "It was 4% from the measured density (root mean square) in 45 oxide glasses and dense films.", "g_per_cm3": 3.12}, "thermal_conductivity": {"method": "Calculated by the harmonic theory of Allen and Feldman, in r²SCAN+rVV10 without spin, by our plane-wave PAW DFT code. That relaxed the cell's atoms again at its volume, to 0.003 eV/Å, and found its force constants by perturbation theory, at 500 eV and Γ. They were interpolated to 4×4×4 wavevectors, with the long-ranged forces of the Born charges. A mode's diffusivity sums its couplings to the others by the heat flux, and we gave that sum's delta function a Gaussian's standard deviation of 1.6 meV, which is four spacings of the lower half of the modes. The modes have Bose–Einstein statistics, and the structure is frozen at every temperature. Anharmonicity, the long free paths of sound waves, any electrons' heat and a film's interfaces are left out.", "known_error": "It usually reads low, and it failed its check on films. For about 55 bulk oxide glasses at room temperature, it gave a median 0.8 of the measured value, and 0.65 to 1.1 for eight in ten. About a quarter of those were measured as diffusivities, which we multiplied by our own heat capacities. For 19 oxide and nitride films the median was 0.8 too, but that range was 0.5 to 1.6, and it predicted the changes between one laboratory's films no better than assuming none. In–Zn and In–Ga–Zn oxides read 0.45 to 0.75, and no oxide of Hf or Zr could be checked. Other temperatures are nearly unchecked, and the cold values can be much lower still, as Si₃N₄'s was at 100 K.", "cautions": ["Some of these results are doubtful; see the notes after them."], "at_300_k_w_per_m_k": 0.918, "along_x_y_and_z_at_300_k_w_per_m_k": [0.925, 0.82, 1.01], "by_temperature_w_per_m_k": {"100 K": 0.389, "150 K": 0.584, "200 K": 0.728, "250 K": 0.836, "300 K": 0.918, "400 K": 1.03, "500 K": 1.1, "600 K": 1.14}, "notes_on_the_results": {"cautions": ["In this cell, some interpolated modes away from Γ are imaginary, and are left out.", "In this cell, halving or doubling the Gaussian changes the value at 100 K by 12%."]}}, "dielectric_response": {"method": "Perturbation theory in r²SCAN+rVV10 by our DFT code, on a shifted 2×2×2 mesh, with the ions' part from the harmonic modes at Γ. One soft mode can dominate that part in a cell.", "known_error": "These weren't themselves checked against measurements. In 356 oxide cells both constants were a median 2% above those of a method in VASP, whose static constant erred by about 25% against measured oxides. That one was 1.6 to 1.8 times too high for five of nine films with much La or Zr, and only 0.4 to 0.6 of the four highest measured constants, those of Nb₂O₅, SrTa₂O₆, LaLuO₃ and a bismuth borate.", "electronic_dielectric_constant": 3.43, "static_dielectric_constant": 8.37, "mean_born_charges_e": {"Al": 2.86, "N": -2.35, "O": -1.98, "Si": 3.3, "Zr": 4.41}}, "run_times": ["r²SCAN+rVV10 relaxation, perturbation theory with a field and Allen–Feldman sums in our DFT code (99 atoms): 449 s on 16 vCPUs (AMD EPYC)."]}